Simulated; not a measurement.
{"formula": "FeC6N6H4", "space_group": "P2_1/c", "property": "relaxed structure and formation energy", "method": {"name": "r²SCAN+rVV10", "program": "dft", "known_error": "On molecular and organic crystals with hydrogen in our tests, none with a Hubbard U, it put 14 formation energies 0.1 eV per atom below their measured enthalpies, and made volumes 5% too small, on average. Its competing phases and elements may have used any of our builds. Put on one zero, their energies agreed within 0.13 meV per atom in nine of ten, but about one magnetic run in fifty ended in another state."}, "notes": ["The hull is built from a list of measured and predicted phases of these elements, in the same method. Most of those were relaxed by a learned potential and then loosely by DFT, which in a few left the potential's cell as it was.", "In our tests the cohesive energies of 22 transition metals missed by 0.4 eV per atom on average, and a compound carries its elements' errors in proportion.", "The formation energy leaves out zero-point energy, which matters with so much hydrogen, and in our tests those of compounds rich in N–H bonds lay 0.06 to 0.19 eV per atom below their measured enthalpies.", "The cohesive energy is relative to free atoms, and not to free molecules.", "A label such as C1 counts that element's sites, in the structure's order.", "Our list of phases has no other structure of this formula, so none was compared.", "In a crystal of molecules, the gap in r²SCAN+rVV10 was typically 35 to 45% narrower than by G₀W₀ in our tests."], "values": {"formation_energy_eV_per_atom": 0.216, "energy_above_hull_meV_per_atom": 376, "cohesive_energy_eV_per_atom": 5.04, "band_gap_eV": 4.84, "gap_is_direct": false, "least_direct_gap_eV": 4.85, "density_g_per_cm3": 1.62, "volume_Å3_per_atom": 13.0, "magnetic_order": "none", "dimensions_of_bonding": 0, "is_polar": false, "nearest_neighbours_Å": {"N–H": 1.03, "C–N": 1.16, "Fe–C": 1.86}, "neighbours": {"Fe": "6 C (4 at 1.86 and 2 at 1.88 Å) [FeC₆ octahedron]", "C1, C2 and C3": "1 N at 1.16 to 1.17 Å and 1 Fe at 1.86 to 1.88 Å (N–C–Fe 177 to 179°)", "N1 and N2": "1 H at 1.03 to 1.06 Å and 1 C at 1.16 Å", "N3": "1 C at 1.17 Å", "H1": "1 N at 1.03 Å, facing 1 N at 1.76 Å (N–H···N 172°)", "H2": "1 N at 1.06 Å, facing 1 N at 1.59 Å (N–H···N 173°)"}, "lowest_mixture_of_other_formulas": [{"formula": "C3H6N6", "space_group": "P2_1/c", "share_of_atoms": 0.588, "formation_energy_eV_per_atom": -0.23}, {"formula": "C", "share_of_atoms": 0.235}, {"formula": "FeN", "space_group": "F-43m", "share_of_atoms": 0.118, "formation_energy_eV_per_atom": -0.187, "structure_is_from": "the Materials Project"}, {"formula": "N2", "space_group": "P4_2/mnm", "share_of_atoms": 0.059, "formation_energy_eV_per_atom": -0.047, "structure_is_from": "the Materials Project"}], "energy_above_that_mixture_meV_per_atom": 376}, "measured": ["Measured at an unlisted temperature: a = 6.130 Å, b = 11.340 Å, c = 6.940 Å and β = 105.25° (Pierrot et al., Acta Crystallographica 20, 425, 1966; COD 2311080). The relaxed volume is 5.1% smaller. In the measured cell, the relaxed fractional coordinates put every atom within 0.22 Å of its measured place.", "Measured: volume 13.69 Å³/atom (diffraction)."], "structure": {"cell": {"a": 6.114, "b": 10.764, "c": 6.944, "beta": 104.78}, "sites": [["Fe", "2a", 0, 0, 0], ["C", "4e", 0.1419, 0.051, 0.8071], ["C", "4e", 0.1708, 0.645, 0.5338], ["C", "4e", 0.2266, 0.0741, 0.2026], ["N", "4e", 0.2291, 0.0809, 0.6848], ["N", "4e", 0.2811, 0.7339, 0.5558], ["N", "4e", 0.3642, 0.1165, 0.3345], ["H", "4e", 0.2908, 0.098, 0.5621], ["H", "4e", 0.4157, 0.7009, 0.094]], "relaxed_in": "r²SCAN+rVV10", "before_relaxation": {"source": "a measured one from the Crystallography Open Database", "space_group": "P2_1/c", "cell": {"a": 6.13, "b": 11.34, "c": 6.94, "beta": 105.25}, "sites": [["Fe", "2a", 0, 0, 0], ["C", "4e", 0.1308, 0.0505, 0.7973], ["C", "4e", 0.1903, 0.6357, 0.543], ["C", "4e", 0.2245, 0.0792, 0.195], ["N", "4e", 0.2119, 0.08, 0.6752], ["N", "4e", 0.3021, 0.719, 0.5683], ["N", "4e", 0.3592, 0.1256, 0.3204], ["H", "4e", 0.296, 0.103, 0.558], ["H", "4e", 0.446, 0.703, 0.114]]}}, "notes_on_the_results": {"notes": ["DFT reaches this structure both by itself and after a learned potential has taken the relaxation's first steps. No distortion of lower symmetry was looked for, except any that an order of spins or orbitals brings, so the crystal may be unstable against one.", "Its volume ends 5% smaller than in the measured structure from which it began. The calculation leaves out thermal and zero-point expansion.", "The strongest bonds, judged by their lengths, form separate FeC₆N₆H₄ groups, and the shortest contact between those is N–H at 1.59 Å. Between atoms other than H it is N–N at 2.65 Å.", "The formation energy is relative to ferromagnetic bcc Fe, graphite, N₂ molecules and H₂ molecules.", "The relaxed crystal is itself among the listed phases, one from the Materials Project, and the Materials Project or the COD lists a sample in its space group.", "No moments survive from a start with parallel spins.", "The band gap is indirect, from a point near k = (0.21, 0, 0.43) to Γ. The least direct gap lies at Γ. Here k is in the reciprocal axes of the conventional cell."]}, "run_times": {"relaxation_and_ground_state": ["The learned potential PET-OMat, first guess at the structure, which DFT may not use (34 atoms): 13 s on 4 vCPUs (AMD EPYC).", "r²SCAN+rVV10 single point, 2 runs (34 atoms, 24 k-points, spin-polarised): 10 s each on 16 vCPUs (AMD EPYC).", "r²SCAN+rVV10 relaxation, 4 runs (34 atoms): from 10 s (12 k-points, 6 steps) to 23 s (24 k-points, 10 steps) on 16 vCPUs (AMD EPYC), summing to 57 s.", "r²SCAN+rVV10 single point with band energies, 3 runs (34 atoms, 24 k-points): from 8 s (bands at 10 k-points) to 19 s (bands at 81 k-points) on 16 vCPUs (AMD EPYC), summing to 38 s.", "Together these used 32 vCPU-minutes."]}}